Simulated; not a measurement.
{"material": "amorphous Hf₂Si₂O₅N₂", "defect": "P in place of Si", "method": "These results are calculated by density functional theory, in the hybrid HSE06 unless a key names another functional. The film is modelled by 6 periodic cells, with no surface, which were chosen from 12 for a low energy, a wide gap and few dangling bonds. First the learned potential PET-MAD-S 1.6 quenched them from the melt at about 70 K/ps, with springs to keep hot anions from pairing. r²SCAN then aged each by keeping whichever of over 100 local disturbances lowered it, and r²SCAN+rVV10 relaxed it to zero stress. Plain r²SCAN then relaxed its atoms once more. Each site is a random Si atom of a cell. The film only relaxes about the defect, and isn't melted or annealed with it, so an impurity that was there during growth may be bonded otherwise. Our plane-wave PAW DFT code relaxed each charge at fixed volume and spin, first in r²SCAN (500 eV) from distorted starts and from the neighbouring charges' structures, and then in HSE06 (450 eV) from the best of those, at Γ. Spin–orbit coupling and zero-point motion are left out. Charged cells have Kumagai and Oba's correction, and vertical levels that of Gake et al., both in our own code, with the film's dielectric constants from perturbation theory in r²SCAN, at Γ in one to three of its cells.", "known_error": "In our tests, mostly on vacancies, H and main-group guests in oxides and nitrides, a site's thermodynamic level in HSE06 moved by 0.05 eV in VASP at the same structures (root mean square), by 0.2 in a cell four times as large, and by 0.2 with 60% more starts, which moved a mean of six sites by 0.1. Most hardly moved, and a few by 1 eV or more. Those starts moved HSE06's vertical levels by 0.4 eV, and formation energies in both HSE06 and r²SCAN by 0.2, apart from two sites in Si₃N₄. Where we compared them, HSE06's gaps of such cells lay from about 1.5 eV under measured ones (SiO₂ and AlN) to about 1 over (Nb₂O₅), so whether a level near an edge is in a real film's gap isn't settled.", "check_against_measurements": "We found no measured level of an identified defect in an amorphous nitride. In HSE06, eleven vertical levels in amorphous oxides were 0.9 eV from measured absorption, photoemission and detrapping energies (root mean square), which misses our bar of 0.6, though an absorption also has the attraction that these leave out. The error in a change was 1.2 eV, against 2.1 for predicting none. HSE06's thermodynamic levels in two silicate glasses failed against redox potentials in melts: under 80% of pairs were in order, and changes were worse than predicting none. A melt compensates each charge and these cells don't, and the errors follow the defect's charge, by about 1 eV for each unit.", "definitions": "A level is the Fermi level at which two relaxed charges are equal in energy, whatever barrier lies between them. A vertical level keeps the atoms of its first charge, and has no attraction between electron and hole. Each method's edges are its own highest filled and lowest empty levels of the same cell with nothing added. They can be tail states, and they and the film's own traps can lie on the miscoordinated atoms that a fast quench leaves. U is the level at which a charge gains an electron less that at which it loses one. It is given only at sites where every carrier is on or beside the defect, and the spin on the P changes in both steps with no bond between anions made or broken, so its mean needn't be the difference of the mean levels. A carrier counts as spread if under about half of it lies in a sphere of 15 atoms' volume. So small a cell can't hold a shallow, hydrogen-like state. A state with no unpaired electron is spin-restricted. Each method has its own state of each charge, which is the lowest that it found, except that one with a spread carrier has to be 0.7 eV lower to count, and one with a carrier trapped elsewhere 0.5 eV. Charges that weren't tried can be lower, as the film itself can trap further carriers. A bond is any contact within 0.45 Å of the covalent radii's sum that no third atom bridges at over 80°. Formation energies have the Fermi level at the method's own valence edge, and exchange atoms with black P and Si. They leave out what the glass itself gained, where undoing the defect shows a gain. If the P held all the change, its formal valence would be the charge plus 4.", "charges_tried": ["+1", "0", "−1"], "sites": 6, "levels": [{"charges": "+1/0", "above_valence_edge_in_hse06_ev": {"mean": 3.69, "standard_deviation": 0.29, "sites": 6}, "below_conduction_edge_in_hse06_ev": {"mean": 0.7, "standard_deviation": 0.21, "sites": 6}, "above_valence_edge_by_site_in_hse06_ev": [3.96, 3.26, 3.74, 3.96, 3.82, 3.4], "above_valence_edge_where_all_carriers_are_on_or_beside_the_defect_in_hse06_ev": {"mean": 3.96, "sites": 1}, "above_valence_edge_in_r2scan_ev": {"mean": 3.04, "standard_deviation": 0.34, "sites": 6}, "notes_on_hse06": ["At 5 of the 6 sites a carrier lies mainly on the film's atoms beyond the defect's first neighbours at charge 0, in a trap that the film has anyway or that the defect made."]}, {"charges": "0/−1", "above_valence_edge_in_hse06_ev": {"mean": 2.65, "standard_deviation": 0.24, "sites": 6}, "below_conduction_edge_in_hse06_ev": {"mean": 1.73, "standard_deviation": 0.4, "sites": 6}, "above_valence_edge_by_site_in_hse06_ev": [2.61, 2.99, 2.83, 2.68, 2.33, 2.46], "above_valence_edge_where_all_carriers_are_on_or_beside_the_defect_in_hse06_ev": {"mean": 2.68, "sites": 1}, "above_valence_edge_in_r2scan_ev": {"mean": 1.9, "standard_deviation": 0.37, "sites": 6}, "notes_on_hse06": ["At 5 of the 6 sites a carrier lies mainly on the film's atoms beyond the defect's first neighbours at charge 0, in a trap that the film has anyway or that the defect made."]}, {"charges": "+1/−1", "above_valence_edge_in_hse06_ev": {"mean": 3.17, "standard_deviation": 0.15, "sites": 6}, "below_conduction_edge_in_hse06_ev": {"mean": 1.22, "standard_deviation": 0.23, "sites": 6}, "above_valence_edge_by_site_in_hse06_ev": [3.29, 3.13, 3.28, 3.32, 3.08, 2.93], "above_valence_edge_in_r2scan_ev": {"mean": 2.47, "standard_deviation": 0.17, "sites": 6}}], "vertical_levels": [{"from_charge": "0", "to_charge": "+1", "above_valence_edge_in_hse06_ev": {"mean": 1.6, "sites": 1}, "below_conduction_edge_in_hse06_ev": {"mean": 2.71, "sites": 1}, "above_valence_edge_by_site_in_hse06_ev": [null, null, null, 1.6, null, null], "notes_on_hse06": ["At 5 of the 6 sites there is no value, as a carrier lay away from the defect, the orbital nearest the gap wasn't the defect's, the changed state wasn't found on it, or a calculation failed. The mean leaves such sites out."]}, {"from_charge": "−1", "to_charge": "0", "above_valence_edge_in_hse06_ev": {"mean": 0.25, "standard_deviation": 0.08, "sites": 4}, "below_conduction_edge_in_hse06_ev": {"mean": 4.17, "standard_deviation": 0.22, "sites": 4}, "above_valence_edge_by_site_in_hse06_ev": [0.2, 0.17, null, null, 0.35, 0.29], "notes_on_hse06": ["At 2 of the 6 sites there is no value, as a carrier lay away from the defect, the orbital nearest the gap wasn't the defect's, the changed state wasn't found on it, or a calculation failed. The mean leaves such sites out."]}], "u_by_charge_in_hse06_ev": {"0": {"mean": -1.28, "sites": 1}}, "states_in_hse06": [{"charge": "+1", "sites_where_it_is_the_lowest_of_the_charges_tried_somewhere_in_the_gap": 6, "sites_by_unpaired_electrons": {"0": 6}, "bonds_of_the_added_P": {"O": {"mean_number": 2.7, "mean_length_angstrom": 1.55}, "N": {"mean_number": 1.3, "mean_length_angstrom": 1.61}}, "formation_energy_in_r2scan_ev": {"mean": 0.19, "standard_deviation": 0.27, "sites": 6}}, {"charge": "0", "sites_by_where_its_carriers_lie": {"some trapped elsewhere in the film": 5, "on or beside the defect": 1}, "sites_where_it_is_the_lowest_of_the_charges_tried_somewhere_in_the_gap": 0, "sites_by_unpaired_electrons": {"1": 6}, "sites_by_element_with_most_spin": {"Hf": 5, "P": 1}, "the_guests_spin_and_bonds_are_of": "the 1 of these sites with no carrier elsewhere", "spin_on_the_added_P_where_the_state_has_unpaired_electrons": {"mean": 0.42, "sites": 1}, "bonds_of_the_added_P": {"O": {"mean_number": 2.0, "mean_length_angstrom": 1.59}, "N": {"mean_number": 2.0, "mean_length_angstrom": 1.79}}, "formation_energy_in_r2scan_ev": {"mean": 3.23, "standard_deviation": 0.45, "sites": 6}}, {"charge": "−1", "sites_by_where_its_carriers_lie": {"on or beside the defect": 6}, "sites_where_it_is_the_lowest_of_the_charges_tried_somewhere_in_the_gap": 6, "sites_by_unpaired_electrons": {"0": 6}, "bonds_of_the_added_P": {"O": {"mean_number": 1.8, "mean_length_angstrom": 1.63}, "N": {"mean_number": 1.2, "mean_length_angstrom": 1.67}, "Hf": {"mean_number": 0.7, "mean_length_angstrom": 2.89}}, "formation_energy_in_r2scan_ev": {"mean": 5.13, "standard_deviation": 0.56, "sites": 6}}], "film": {"cells": 6, "atoms_in_a_cell": {"Hf": 20, "N": 20, "O": 50, "Si": 20}, "atoms_of_all_its_cells_by_number_of_bonds_in_r2scan": {"Hf": {"4": 2, "5": 24, "6": 61, "7": 29, "8": 3, "9": 1}, "N": {"3": 69, "4": 50, "5": 1}, "O": {"2": 114, "3": 172, "4": 14}, "Si": {"4": 116, "5": 4}}, "density_in_r2scan_rvv10_g_per_cm3": 6.23, "static_dielectric_constant_in_r2scan": 11.96, "electronic_dielectric_constant_in_r2scan": 3.82, "gap_in_hse06_ev": 4.39, "gap_in_r2scan_ev": 3.43, "cells_found_to_trap_one_hole_stably_with_nothing_added_in_hse06": "6 of 6", "level_of_that_hole_above_valence_edge_in_hse06_ev": {"mean": 0.72, "standard_deviation": 0.17, "sites": 6}, "cells_found_to_trap_one_electron_stably_with_nothing_added_in_hse06": "6 of 6", "level_of_that_electron_above_valence_edge_in_hse06_ev": {"mean": 3.81, "standard_deviation": 0.25, "sites": 6}}, "run_times": ["a batch of r²SCAN relaxations in our DFT code, 77 runs (110 atoms): 11 to 1,188 s each on 16 vCPUs (AMD EPYC).", "a batch of HSE06 relaxations in our DFT code, 32 runs (110 atoms): 49 to 709 s each on 16 vCPUs (AMD EPYC).", "a batch of HSE06 single points in our DFT code, 5 runs (110 atoms): 43 to 113 s each on 16 vCPUs (AMD EPYC)."]}